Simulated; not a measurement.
{"formula": "Sr2Au3ZnIn4", "space_group": "P-4m2", "property": "electric field gradients and quadrupole couplings", "method": {"name": "r²SCAN", "program": "dft", "known_error": "These runs use's own PAW data, which differ from the ground state's."}, "notes": ["The gradients are for atoms at rest. Vzz is the tensor's principal value of largest size. A coupling is the size of eQVzz/h, for the isotope's tabulated quadrupole moment Q (Stone, IAEA, INDC(NDS)-0833, 2021). A site's number counts its element's sites in the structure's order.", "Spin–orbit coupling is left out, which can move the gradients at and beside Au and In. In our tests it moved some heavy elements' by next to nothing, and Bi's in Bi₂Se₃ by over half."], "caution": "Some of these results are doubtful; see the notes after them.", "values": {"sites": {"Sr": {"Vzz_1e21_V_per_m2": 2.3, "asymmetry": 0.13, "isotope": "87Sr", "quadrupole_coupling_size_MHz": 17.0, "highest_NQR_line_MHz": 2.82}, "Au1": {"Vzz_1e21_V_per_m2": -2.75, "asymmetry": 0.0, "Vzz_axis": "along c", "isotope": "197Au", "quadrupole_coupling_size_MHz": 36.4, "highest_NQR_line_MHz": 18.2}, "Au2": {"Vzz_1e21_V_per_m2": -3.74, "asymmetry": 0.38, "Vzz_axis": "along c (towards a neighbouring In)", "isotope": "197Au", "quadrupole_coupling_size_MHz": 49.5, "highest_NQR_line_MHz": 25.3}, "Zn": {"Vzz_1e21_V_per_m2": -2.12, "asymmetry": 0.0, "isotope": "67Zn", "quadrupole_coupling_size_MHz": 6.25, "highest_NQR_line_MHz": 1.87}, "In1": {"Vzz_1e21_V_per_m2": -3.58, "asymmetry": 0.0, "isotope": "115In", "quadrupole_coupling_size_MHz": 66.8, "highest_NQR_line_MHz": 11.1}, "In2": {"Vzz_1e21_V_per_m2": -3.25, "asymmetry": 0.0, "isotope": "115In", "quadrupole_coupling_size_MHz": 60.7, "highest_NQR_line_MHz": 10.1}, "In3": {"Vzz_1e21_V_per_m2": -0.71, "asymmetry": 0.78, "isotope": "115In", "quadrupole_coupling_size_MHz": 13.2, "highest_NQR_line_MHz": 2.09}}}, "structure": {"cell": {"a": 4.618, "c": 11.572}, "sites": [["Sr", "2g", 0, 0.5, 0.2446], ["Au", "1a", 0, 0, 0], ["Au", "2g", 0, 0.5, 0.6382], ["Zn", "1b", 0.5, 0.5, 0], ["In", "1c", 0.5, 0.5, 0.5], ["In", "1d", 0, 0, 0.5], ["In", "2g", 0, 0.5, 0.8724]], "relaxed_in": "r²SCAN", "starting_structure": "a calculated one from the Alexandria database"}, "ground_state": {"method": "r²SCAN", "program": "dft", "energy_above_hull_meV_per_atom": 33, "magnetic_order": "none"}, "notes_on_the_results": {"notes": ["By Löwdin's projections in the DFT code, Au1's d orbitals hold 9.67 electrons, and dxy + dx²−y² − (dxz + dyz)/2 − dz² is +0.01, with z along the axis of Vzz; Au2's d orbitals hold 9.64 electrons, and dxy + dx²−y² − (dxz + dyz)/2 − dz² is 0.00, with z along the axis of Vzz. These counts move charge from anions to cations, so they compare only between sites with like neighbours, and to about 0.03 electron. A positive imbalance makes Vzz more positive, but uneven p orbitals, which aren't counted, often outweigh it.", "The gradient at Au1 and Au2 is less sure than the known error says. Those of linear gold(I) were 11 to 38% too small, and those of square-planar gold(III) up to 1.9 mm/s off, most of all where the measured one is near zero.", "At Sr, Zn, In1, In2 and In3, a coarser mesh of k-points may change the gradient by up to a quarter, or by 0.04 × 10²¹ V/m² where it is small."]}, "run_times": {"this_property": ["r²SCAN single point with electric field gradients (10 atoms, 1,620 k-points): 2.5 min on 4 vCPUs (Intel Xeon).", "r²SCAN single point with electric field gradients on a coarser k-mesh as a check (10 atoms, 768 k-points): 71 s on 4 vCPUs (Intel Xeon).", "r²SCAN single point (10 atoms, 384 k-points): 53 s on 4 vCPUs (AMD EPYC).", "Together these used 18 vCPU-minutes."]}}